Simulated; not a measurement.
{"formula": "V6Ru5Pt", "space_group": "Immm", "property": "magnetic ground state among collinear orders", "method": {"name": "r²SCAN", "program": "dft", "known_error": "On metals of V to Ni other than oxides and halides in our tests, it told rightly whether a magnet has a net moment or is an antiferromagnet in 82 of 96, made strong magnets' net moments 14% too large on average, and gave moments to 13 of 22 that have no magnetic order. Its competing phases and elements may have used any of our builds. Put on one zero, their energies agreed within 0.13 meV per atom in nine of ten, but about one magnetic run in fifty ended in another state."}, "notes": ["The moments are spins alone, and a site's is that within a sphere whose radius is about 0.4 of its atom's shortest bond.", "A label such as V1 counts that element's sites, in the structure's order.", "The values with spin–orbit coupling rest on a further run, with no atom moved and the spins started along c. All the others leave it out.", "The polarisation is averaged over about 0.1 eV.", "Moments that are too large can reverse the polarisation's sign, as they do in iron.", "In our tests r²SCAN made most magnetic metals' net moments too large, a few by over half. A weak moment can be several times too large, and even a large one may not be real."], "caution": "Some of these results are doubtful; see the notes after them.", "structure": {"cell": {"a": 4.232, "b": 6.117, "c": 12.691}, "sites": [["V", "4g", 0, 0.2388, 0], ["V", "8l", 0, 0.2556, 0.3318], ["Ru", "2b", 0, 0.5, 0.5], ["Ru", "4i", 0, 0, 0.1705], ["Ru", "4j", 0.5, 0, 0.3358], ["Pt", "2c", 0.5, 0.5, 0]], "relaxed_in": "r²SCAN", "starting_structure": "a calculated one from the Alexandria database"}, "values": {"magnetic_order": "ferromagnetic", "kind_of_order_is_decided_in_this_method": true, "net_moment_μB_per_formula_unit": 6.66, "magnetisation_T": 0.47, "site_moments_μB": {"V1": 1.28, "V2": 1.08, "Ru1": -0.3, "Ru2": -0.24, "Ru3": -0.22, "Pt": 0.25}, "spin_polarisation_at_fermi_level_percent": 63, "with_spin_orbit": {"sizes_of_spin_moments_μB": {"V": {"from": 1.08, "to": 1.27}, "Ru": {"from": 0.21, "to": 0.35}, "Pt": 0.22}, "net_spin_moment_μB_per_formula_unit": 6.56}, "without_it_on_the_same_k_points": {"sizes_of_spin_moments_μB": {"V": {"from": 1.08, "to": 1.28}, "Ru": {"from": 0.21, "to": 0.36}, "Pt": 0.23}, "net_spin_moment_μB_per_formula_unit": 6.58}, "list_of_orders": [{"order": "parallel spins", "energy_meV_per_magnetic_atom": 0}, {"order": "spins opposed in none of the V1–V1 pairs at 2.92 Å and all of the V2–V2 pairs at 2.96 Å", "energy_meV_per_magnetic_atom": 32}, {"order": "spins opposed in all of the V1–V1 pairs at 2.92 Å and none of the V2–V2 pairs at 2.96 Å (0.8 to 1.1 μB on V)", "energy_meV_per_magnetic_atom": 70}]}, "ground_state": {"method": "r²SCAN", "program": "dft", "energy_above_hull_meV_per_atom": 84}, "notes_on_the_results": {"notes": ["By their coarse meshes of k-points, the list's energies can be several meV off.", "The opposed moments on Ru are too small to count in the order's name, and over 0.5 μB they would make it ferrimagnetic.", "This is the lowest state found from 34 collinear starts. The list's distances and energies, per V, are from rougher runs with fewer k-points, on one structure close to the final one. With the two compared states relaxed and with the full k-points, the best other state (spins opposed in all of the V1–V1 pairs at 2.92 Å and none of V2–V2 at 2.96 Å) lies 18.9 meV per V higher. The list leaves out further states.", "Parallel spins end 29 meV per V lower from a later start than from their first one, which may come from another structure, other moments or another filling of the orbitals."]}}